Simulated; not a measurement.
{"material": "amorphous SiO₂/largely crystalline HfO₂ with an oxide layer of 75% Y and 25% Ti", "family": "dipole layers between amorphous silica and largely crystalline hafnia", "design": {"dopant": "Ti", "codopant": "Y", "share": 75}, "added_cations_1e14_per_cm2": {"Ti": 1.81, "Y": 5.44}, "method": "Learned potentials made this structure. NEP89 quenched the two films, and PET-MAD relaxed them, and then, with every mass set to 25 u, melted the middle of the stack at 5000 K, held it at 3200 K for 4.5 ps, cooled it to 1400 K in 9 ps and then to 100 K, and relaxed it. r²SCAN at 500 eV (PAW, Γ point, dipole correction) then relaxed it for up to 12 steps, towards 0.12 eV/Å. Atoms tagged 0 stayed where the potentials put them, and those tagged 2 moved as one body. The undoped stacks' and crystalline oxides' values were calculated beforehand in the DFT code, with the same PAW files. A threshold shift is the vacuum step of a blank, which is the same stack with a layer of HfO₂, less this stack's.", "check_against_measurements": "This method missed its check: for six elements, differences between mean shifts were 0.32 V off, where 0.25 was allowed and predicting no change gives 0.44. That supports a large change's direction, and not its size. The other quantities are unchecked. Measured with Ti alone, in other stacks: about +0.25 V for 1 nm of its oxide (Maeng et al., Applied Physics Letters 96, 082905, 2010). Measured with Y alone, in other stacks: −0.14 V for 0.1 nm of its oxide, and −0.22 V for 0.7 nm (Zheng et al., IEEE Transactions on Electron Devices, 2022).", "limits": "There is no silicon channel, gate metal or fixed charge, and the layer was put at the interface by hand. The potentials have no explicit long-range electrostatics. PET-MAD's energies favour large dipoles more than r²SCAN's do, so it probably exaggerates differences between layers. The slab's free faces can set its gap. The melt's height is fixed by an assumed volume for each oxide, which the added thickness mostly repeats.", "note": "This is one small glass. Its step scatters from glass to glass by 0.6 to 1.2 V, depending on the layer, so only the mean of many is a prediction. A state's shares are as the DFT code divides it among the atoms, and another division would give other shares.", "zero_of_the_shifts": "The blank only adds HfO₂ to HfO₂, which should shift nothing, yet its vacuum step lies 0.26 ± 0.05 V from that of the stack with no layer, for an unknown cause. So the zero of these shifts is unsure by about that much, and those from the blank were mostly more negative than the measured ones. This layer's mean shift is negative from the blank and positive from the stack with no layer, so the calculation doesn't show which way it moves a threshold.", "threshold_shift_of_all_cells_V": {"mean": -0.217, "standard_error": 0.07, "cells": 128, "mean_from_the_stack_with_no_layer": 0.047}, "r2SCAN": {"vacuum_step_hafnia_less_silica_eV": -1.942, "slab_gap_eV": 2.631, "highest_filled_state_shares": {"O": 0.95, "Si": 0.02, "Hf": 0.0, "Y": 0.03, "Ti": 0.0}, "lowest_empty_state_shares": {"O": 0.21, "Si": 0.0, "Hf": 0.05, "Y": 0.0, "Ti": 0.74}, "threshold_shift_V": 0.449, "largest_force_left_eV_per_angstrom": 0.11, "dopants": {"Ti": {"effective_coordination_number": 4.87, "oxygen_bond_angstrom": 1.918, "share_of_its_oxygens_on_Si": 0.2, "share_of_its_oxygens_on_Hf": 0.8}, "Y": {"effective_coordination_number": 4.7, "oxygen_bond_angstrom": 2.222, "share_of_its_oxygens_on_Si": 0.39, "share_of_its_oxygens_on_Hf": 0.57}}, "Si_O_Si_bridges": 42, "oxygens_on_one_Si": 12, "O_O_bonds": 0}, "HSE06_on_that_structure": {"vacuum_step_hafnia_less_silica_eV": -2.085, "slab_gap_eV": 3.911}, "structure_from_the_learned_potentials": {"cell_angstrom": [10.5, 10.5, 29.0], "elements": "O Si Si O O Si Si O O Si O O Si O O O O O Si O O O O O O O O O Si O O Si O O O Si Si O O O Si O O O Si O O Si O O Si Si Si O Si O O O O Si O O Si Si Si O Si Si O O O O Hf Hf O Hf Hf O O O Hf Hf O O O O O O O O O O Hf O O O Hf Hf Hf O O O O O O Hf O Hf O O O O O O O O O Hf Hf Hf O O O Hf O O O Hf O O Hf Hf Hf O O Hf O O Hf O O Hf O Hf O O O O O O O O O Y Ti Y Y O O O O Y Y Y Ti", "tags": "100010111110100100110000101010101110111100001000010111000110101000100110121112112212122212122221121221112221121211222221211111121211212222111122111111111111111111111", "positions_angstrom": [[10.21, 0.018, 9.929], [2.773, 7.508, 6.038], [5.548, 6.995, 6.842], [3.584, 1.217, 7.784], [2.142, 0.86, 9.966], [3.217, 6.475, 8.549], [9.831, 5.553, 10.568], [2.686, 3.133, 15.729], [4.641, 0.559, 10.196], [6.094, 1.055, 10.693], [8.537, 2.395, 9.193], [2.497, 7.604, 7.638], [1.605, 2.143, 16.356], [8.548, 8.969, 5.88], [0.393, 4.509, 6.617], [1.602, 7.973, 12.212], [6.854, 7.806, 7.354], [10.115, 5.268, 8.98], [3.515, 1.406, 9.383], [8.965, 6.737, 11.376], [9.142, 8.653, 8.451], [6.147, 5.694, 6.081], [2.276, 0.732, 5.651], [8.913, 0.657, 7.418], [0.24, 2.456, 10.65], [10.33, 0.14, 5.273], [0.782, 0.328, 12.272], [8.212, 4.478, 7.324], [0.778, 0.935, 10.815], [4.796, 1.503, 5.501], [8.959, 4.294, 11.034], [2.027, 4.667, 6.571], [2.998, 6.851, 10.084], [8.484, 10.37, 13.504], [3.739, 2.996, 9.598], [0.05, 9.358, 8.871], [5.192, 3.725, 9.584], [4.578, 4.481, 18.087], [6.324, 0.853, 12.286], [8.414, 7.701, 13.727], [6.69, 4.342, 6.782], [7.545, 0.778, 5.157], [4.416, 7.71, 5.886], [2.776, 3.269, 6.161], [7.717, 1.251, 13.106], [5.593, 3.934, 7.924], [2.401, 5.958, 5.603], [9.656, 5.201, 7.433], [9.346, 6.672, 6.822], [8.55, 1.961, 11.921], [8.824, 0.057, 5.886], [5.092, 5.473, 12.252], [1.61, 7.236, 10.799], [0.773, 8.189, 9.765], [1.202, 10.078, 5.978], [2.55, 5.073, 8.059], [4.798, 6.534, 8.203], [0.83, 5.819, 11.092], [5.091, 4.946, 10.647], [6.364, 1.635, 5.914], [6.198, 2.639, 10.27], [6.475, 1.238, 7.496], [9.147, 2.738, 10.661], [3.366, 1.736, 6.268], [7.773, 1.135, 8.48], [0.888, 9.844, 7.569], [7.962, 6.503, 12.701], [8.456, 7.984, 7.146], [6.737, 3.186, 5.669], [5.15, 4.317, 13.389], [7.21, 0.286, 9.758], [1.851, 8.677, 5.385], [4.607, 3.154, 19.7], [4.617, 2.111, 23.417], [9.369, 5.528, 16.266], [8.175, 2.991, 19.729], [1.205, 8.437, 19.638], [2.866, 0.963, 23.841], [0.014, 2.469, 16.227], [8.013, 9.658, 18.318], [2.864, 10.029, 22.314], [6.37, 10.027, 22.312], [2.862, 7.194, 19.738], [4.617, 3.364, 21.835], [4.796, 7.063, 18.013], [6.369, 8.654, 23.782], [9.867, 8.654, 23.793], [8.128, 8.616, 21.83], [3.261, 5.927, 16.015], [2.865, 6.216, 23.842], [6.34, 7.163, 19.988], [4.617, 0.64, 22.026], [9.864, 4.774, 22.318], [8.116, 5.892, 22.022], [6.368, 0.962, 23.84], [2.898, 9.752, 20.217], [8.103, 8.256, 19.737], [4.616, 7.362, 23.414], [2.887, 5.916, 18.017], [1.109, 8.616, 21.83], [8.119, 3.366, 21.833], [9.839, 9.725, 20.123], [2.0, 0.602, 16.025], [6.409, 1.98, 19.847], [1.116, 0.643, 22.025], [2.863, 4.775, 22.32], [4.615, 5.889, 22.027], [1.2, 3.309, 19.688], [6.326, 4.492, 20.116], [6.368, 3.404, 23.788], [3.078, 8.66, 15.365], [8.119, 0.643, 22.022], [8.062, 1.679, 17.891], [10.003, 7.239, 19.67], [1.116, 3.365, 21.838], [2.862, 8.655, 23.782], [6.367, 6.214, 23.841], [8.119, 2.11, 23.416], [6.367, 4.776, 22.317], [6.355, 5.688, 18.441], [4.618, 8.614, 21.83], [6.644, 4.991, 16.22], [8.133, 5.259, 13.784], [6.271, 0.452, 18.38], [6.853, 7.676, 15.768], [9.987, 1.994, 19.638], [9.888, 4.498, 20.132], [8.118, 7.362, 23.413], [4.503, 1.658, 18.239], [9.862, 3.402, 23.792], [9.696, 0.358, 18.382], [1.308, 9.246, 16.263], [1.113, 7.363, 23.415], [6.257, 10.344, 16.412], [9.864, 6.21, 23.842], [9.867, 10.024, 22.316], [9.866, 0.959, 23.843], [1.114, 5.89, 22.026], [4.617, 8.315, 19.766], [6.279, 9.738, 20.133], [2.907, 4.461, 20.119], [9.758, 5.699, 18.328], [2.866, 3.405, 23.793], [1.116, 2.109, 23.42], [7.578, 2.07, 14.489], [9.885, 10.015, 16.544], [0.507, 8.366, 14.671], [6.434, 6.452, 12.222], [4.422, 9.686, 18.247], [1.407, 7.556, 17.658], [2.891, 1.888, 20.178], [8.028, 6.872, 18.174], [1.779, 2.128, 18.052], [10.2, 9.05, 12.766], [2.955, 0.686, 18.814], [8.518, 3.168, 16.092], [4.94, 8.573, 16.349], [1.136, 4.813, 18.211], [8.169, 4.308, 18.238], [1.251, 10.082, 18.374], [3.854, 6.395, 12.732], [4.512, 4.204, 15.431], [2.397, 7.06, 14.099], [8.055, 9.511, 15.463], [7.874, 6.157, 15.389]]}, "structure_after_r2SCAN": {"cell_angstrom": [10.5, 10.5, 29.0], "elements": "O Si Si O O Si Si O O Si O O Si O O O O O Si O O O O O O O O O Si O O Si O O O Si Si O O O Si O O O Si O O Si O O Si Si Si O Si O O O O Si O O Si Si Si O Si Si O O O O Hf Hf O Hf Hf O O O Hf Hf O O O O O O O O O O Hf O O O Hf Hf Hf O O O O O O Hf O Hf O O O O O O O O O Hf Hf Hf O O O Hf O O O Hf O O Hf Hf Hf O O Hf O O Hf O O Hf O Hf O O O O O O O O O Y Ti Y Y O O O O Y Y Y Ti", "tags": "100010111110100100110000101010101110111100001000010111000110101000100110121112112212122212122221121221112221121211222221211111121211212222111122111111111111111111111", "positions_angstrom": [[10.231, -0.031, 9.998], [2.773, 7.508, 6.038], [5.548, 6.995, 6.842], [3.584, 1.217, 7.784], [2.14, 0.836, 9.949], [3.217, 6.475, 8.549], [9.818, 5.574, 10.53], [2.851, 3.113, 15.22], [4.64, 0.502, 10.149], [6.086, 1.011, 10.644], [8.537, 2.412, 9.152], [2.497, 7.604, 7.638], [1.799, 2.136, 15.899], [8.548, 8.969, 5.88], [0.393, 4.509, 6.617], [1.697, 8.045, 12.129], [6.854, 7.806, 7.354], [10.115, 5.268, 8.98], [3.517, 1.382, 9.375], [8.884, 6.795, 11.13], [9.142, 8.653, 8.451], [6.147, 5.694, 6.081], [2.276, 0.732, 5.651], [8.913, 0.657, 7.418], [0.251, 2.472, 10.589], [10.33, 0.14, 5.273], [0.819, 0.415, 12.29], [8.212, 4.478, 7.324], [0.801, 0.968, 10.813], [4.796, 1.503, 5.501], [8.983, 4.304, 11.02], [2.027, 4.667, 6.571], [2.998, 6.813, 10.086], [8.534, 10.386, 13.362], [3.737, 2.967, 9.621], [0.05, 9.358, 8.871], [5.195, 3.682, 9.532], [4.776, 4.468, 17.653], [6.308, 0.798, 12.232], [8.42, 7.75, 13.488], [6.69, 4.342, 6.782], [7.545, 0.778, 5.157], [4.416, 7.71, 5.886], [2.776, 3.269, 6.161], [7.707, 1.233, 12.997], [5.593, 3.934, 7.924], [2.401, 5.958, 5.603], [9.656, 5.201, 7.433], [9.346, 6.672, 6.822], [8.539, 1.94, 11.816], [8.824, 0.057, 5.886], [5.149, 5.428, 12.087], [1.618, 7.247, 10.763], [0.765, 8.16, 9.727], [1.202, 10.078, 5.978], [2.55, 5.073, 8.059], [4.798, 6.534, 8.203], [0.783, 5.874, 11.148], [5.136, 4.97, 10.492], [6.364, 1.635, 5.914], [6.188, 2.592, 10.224], [6.475, 1.238, 7.496], [9.158, 2.759, 10.606], [3.366, 1.736, 6.268], [7.773, 1.135, 8.48], [0.888, 9.844, 7.569], [7.913, 6.592, 12.459], [8.456, 7.984, 7.146], [6.737, 3.186, 5.669], [5.461, 4.217, 13.096], [7.235, 0.258, 9.742], [1.851, 8.677, 5.385], [4.808, 3.138, 19.242], [4.818, 2.091, 22.951], [9.582, 5.541, 15.852], [8.345, 2.999, 19.278], [1.388, 8.442, 19.207], [3.067, 0.943, 23.375], [0.218, 2.471, 15.764], [8.215, 9.636, 17.805], [3.065, 10.009, 21.848], [6.57, 10.007, 21.846], [3.046, 7.21, 19.345], [4.818, 3.344, 21.369], [4.948, 7.067, 17.588], [6.57, 8.634, 23.316], [10.068, 8.633, 23.327], [8.329, 8.596, 21.364], [3.393, 5.871, 15.7], [3.066, 6.195, 23.376], [6.535, 7.176, 19.524], [4.818, 0.62, 21.56], [10.065, 4.753, 21.852], [8.317, 5.872, 21.556], [6.569, 0.942, 23.374], [3.098, 9.763, 19.759], [8.294, 8.261, 19.271], [4.817, 7.342, 22.948], [3.076, 5.886, 17.68], [1.31, 8.596, 21.364], [8.32, 3.346, 21.367], [10.004, 9.73, 19.677], [2.258, 0.588, 15.667], [6.58, 1.978, 19.404], [1.317, 0.623, 21.559], [3.064, 4.755, 21.854], [4.816, 5.869, 21.561], [1.386, 3.302, 19.23], [6.536, 4.489, 19.652], [6.569, 3.384, 23.322], [3.114, 8.56, 14.959], [8.32, 0.623, 21.556], [8.235, 1.683, 17.494], [10.188, 7.248, 19.258], [1.316, 3.344, 21.372], [3.063, 8.635, 23.316], [6.568, 6.194, 23.375], [8.32, 2.09, 22.95], [6.568, 4.756, 21.851], [6.535, 5.709, 17.98], [4.819, 8.594, 21.364], [6.825, 4.976, 15.886], [8.198, 5.311, 13.462], [6.446, 0.454, 17.92], [6.937, 7.621, 15.536], [10.188, 2.022, 19.19], [10.084, 4.504, 19.697], [8.319, 7.342, 22.947], [4.698, 1.663, 17.77], [10.063, 3.382, 23.326], [9.878, 0.394, 17.962], [1.453, 9.264, 15.896], [1.314, 7.343, 22.949], [6.392, 10.321, 15.982], [10.064, 6.19, 23.376], [10.068, 10.004, 21.85], [10.067, 0.939, 23.377], [1.315, 5.87, 21.56], [4.8, 8.321, 19.301], [6.482, 9.736, 19.651], [3.106, 4.476, 19.645], [9.967, 5.708, 17.915], [3.067, 3.384, 23.327], [1.317, 2.089, 22.954], [7.553, 2.119, 14.324], [10.103, 10.181, 16.125], [0.457, 8.322, 14.46], [6.358, 6.579, 12.078], [4.567, 9.692, 17.783], [1.567, 7.56, 17.275], [3.084, 1.892, 19.71], [8.242, 6.87, 17.735], [1.979, 2.161, 17.594], [10.232, 9.105, 12.542], [3.14, 0.685, 18.335], [8.735, 3.21, 15.708], [5.023, 8.587, 15.872], [1.315, 4.802, 17.776], [8.394, 4.314, 17.805], [1.424, 10.102, 17.968], [3.811, 6.118, 12.679], [4.684, 4.172, 15.064], [2.297, 6.861, 13.935], [8.238, 9.408, 15.271], [8.022, 6.174, 15.08]]}, "run_times": ["melt and quench of 2 cells with the learned potential PET-MAD, 64 runs (165 atoms): 2,120 to 9,281 s each on 4 vCPUs (AMD EPYC, Intel Xeon).", "r²SCAN relaxation, 128 runs (165 atoms): 113 to 1,138 s each on 16 vCPUs (AMD EPYC, Intel Xeon).", "HSE06 single point, 4 runs (165 atoms): 720 to 931 s each on 16 vCPUs (Intel Xeon)."]}